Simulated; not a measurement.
{"formula": "Hf6Zr3O", "space_group": "Cmc2_1", "property": "electric field gradients and quadrupole couplings", "method": {"name": "r²SCAN", "program": "dft", "known_error": "In our tests on 74 crystals, 83 quadrupole couplings of various elements lay typically 10% from the measured ones, and within 25% four times in five, though small ones can be far off."}, "notes": ["The gradients are for atoms at rest. Vzz is the tensor's principal value of largest size. A coupling is the size of eQVzz/h, for the isotope's tabulated quadrupole moment Q (Stone, IAEA, INDC(NDS)-0833, 2021). A site's number counts its element's sites in the structure's order.", "Spin–orbit coupling is left out, which can move the gradients at and beside Hf. In our tests it moved some heavy elements' by next to nothing, and Bi's in Bi₂Se₃ by over half."], "caution": "Some of these results are doubtful; see the notes after them.", "structure": {"cell": {"a": 9.692, "b": 16.711, "c": 5.11}, "sites": [["Hf", "4a", 0, 0.0562, 0], ["Hf", "4a", 0, 0.2773, 0.4951], ["Hf", "8b", 0.1659, 0.4443, 0.4997], ["Hf", "8b", 0.1668, 0.2217, 0.0023], ["Zr", "4a", 0, 0.3904, 1.0002], ["Zr", "8b", 0.1658, 0.1103, 0.4947], ["O", "4a", 0, 0.1679, 0.7535]], "relaxed_in": "r²SCAN", "starting_structure": "a calculated one from the Alexandria database"}, "values": {"sites": {"Hf1": {"Vzz_1e21_V_per_m2": -6.61, "asymmetry": 0.91, "isotope": "177Hf", "quadrupole_coupling_size_MHz": 539, "highest_NQR_line_MHz": 105}, "Hf2": {"Vzz_1e21_V_per_m2": 8.6, "asymmetry": 0.88, "isotope": "177Hf", "quadrupole_coupling_size_MHz": 701, "highest_NQR_line_MHz": 138}, "Hf3": {"Vzz_1e21_V_per_m2": 7.97, "asymmetry": 0.38, "isotope": "177Hf", "quadrupole_coupling_size_MHz": 649, "highest_NQR_line_MHz": 137}, "Hf4": {"Vzz_1e21_V_per_m2": -8.01, "asymmetry": 0.51, "isotope": "177Hf", "quadrupole_coupling_size_MHz": 653, "highest_NQR_line_MHz": 136}, "Zr1": {"Vzz_1e21_V_per_m2": 3.34, "asymmetry": 0.43, "isotope": "91Zr", "quadrupole_coupling_size_MHz": 14.2, "highest_NQR_line_MHz": 4.12}, "Zr2": {"Vzz_1e21_V_per_m2": 3.74, "asymmetry": 0.84, "isotope": "91Zr", "quadrupole_coupling_size_MHz": 15.9, "highest_NQR_line_MHz": 4.32}, "O": {"Vzz_1e21_V_per_m2": -0.25, "asymmetry": 0.49, "Vzz_axis": "at 52° to its shortest bond (to Hf)", "isotope": "17O", "quadrupole_coupling_size_MHz": 0.158, "highest_NQR_line_MHz": 0.045}}}, "ground_state": {"method": "r²SCAN", "program": "dft", "energy_above_hull_meV_per_atom": 21, "magnetic_order": "none"}, "notes_on_the_results": {"notes": ["By Löwdin's projections, O's p orbital along the axis of Vzz holds 1.64 electrons, and the two across it 1.63 each on average. These counts move charge from anions to cations, so they compare only between sites with like neighbours, and to about 0.03 electron. In our tests an imbalance of under 0.2 electron followed the gradient poorly.", "At Hf1, Hf2, Hf3, Hf4, Zr1 and Zr2, a coarser mesh of k-points may change the gradient by up to a quarter, or by 0.04 × 10²¹ V/m² where it is small.", "Where the asymmetry is near 1, Vzz's sign and axis say little."]}, "run_times": {"this_property": ["r²SCAN single point with electric field gradients, 2 runs (20 atoms): 51 s (224 k-points) and 81 s (480 k-points) on 16 vCPUs (AMD EPYC).", "r²SCAN single point (20 atoms, 224 k-points): 63 s on 16 vCPUs (AMD EPYC).", "Together these used 52 vCPU-minutes."]}}